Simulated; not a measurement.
{"formula": "Ca4InGa3", "space_group": "Pmm2", "property": "optical response and colour of a metal", "method": {"name": "r²SCAN", "program": "dft", "known_error": "In our tests on 21 metals, its reflectance near 633 nm missed the measured one by 4 percentage points in the median, but by 19 to 28 in copper, TiN and AuAl₂, and in an earlier test by 38 in VN."}, "notes": ["The spectrum is that of independent particles, without local fields or spin–orbit coupling. The free electrons' damping isn't calculated, but taken as 0.1 eV. The transitions between bands are smeared by 0.1 eV, and their lifetimes, which would smooth peaks and dips, are left out.", "A reflectance is a flat surface's at normal incidence, and the colour is that of its mirror reflection in daylight. They and ε are means over polarisations. The film is free-standing and has that mean ε, and the sunlight is AM1.5G. The sphere is far smaller than the wavelength, and a value for a range is a mean over photon energy.", "The lowest plasmon is taken as the first energy at which ε₁ rises through zero with an ε₂ under 2, or under 5 if that zero is sharp. The strongest peak of energy loss can lie far higher. Over 8 eV ε₁ often grazes zero, so the plasmon can be many eV wide, and another zero could have counted. Its energy hasn't been tested against measurement."], "structure": {"cell": {"a": 4.118, "b": 4.488, "c": 11.626}, "sites": [["Ca", "1a", 0, 0, 0], ["Ca", "1b", 0, 0.5, 0.2817], ["Ca", "1c", 0.5, 0, 0.4859], ["Ca", "1d", 0.5, 0.5, 0.7903], ["In", "1a", 0, 0, 0.7069], ["Ga", "1b", 0, 0.5, 0.5632], ["Ga", "1c", 0.5, 0, 0.2067], ["Ga", "1d", 0.5, 0.5, 0.073]], "relaxed_in": "r²SCAN", "starting_structure": "a calculated one from the Alexandria database"}, "values": {"unscreened_plasma_energy_of_free_electrons_eV": 4.07, "least_unscreened_plasma_energy_over_polarisations_eV": 1.99, "polarisation_of_plasmon_and_onset": "along a", "lowest_plasmon_eV": 12.09, "interband_onset_eV": null, "reflectance_percent": {"450 nm": 55, "550 nm": 55, "633 nm": 62, "650 nm": 63}, "permittivity_at_633_nm": {"ε1": -5.8, "ε2": 17}, "interband_ε2": {"0.5 eV": 11, "0.75 eV": 12, "1 eV": 12, "1.25 eV": 23, "1.5 eV": 25, "2 eV": 16, "3 eV": 8.3, "5 eV": 5.4}, "plasmonic_quality_−ε1/ε2_at_633_nm": 0.35, "colour_CIELAB": {"L*": 80, "a*": 3, "b*": 2, "C*": 4}, "sunlight_absorbed_by_an_opaque_piece_percent": 40, "daylight_through_a_10_nm_film_percent": 31, "width_of_hyperbolic_range_eV": 0.71, "absorption_of_a_small_sphere_in_water_um2_per_um3": {"400 to 700 nm": 27, "700 to 1350 nm": 4.0}, "mean_interband_ε2_from_800_to_2500_nm": 17}, "ground_state": {"method": "r²SCAN", "program": "dft", "energy_above_hull_meV_per_atom": 18, "magnetic_order": "none"}, "notes_on_the_results": {"notes": ["The free electrons' plasma energy is 4.07 eV (6.2 along a, 2.6 along b and 2.0 along c). The plasmon is given for light polarised along a, where the crystal conducts best. That polarisation's ε₁ first rises through zero at 4.39 eV, but with an ε₂ of 3.1 that is too damped to count as a plasmon. With such a loss a zero counts only if its width is under a fifth of its energy, and this one's width is 1.99 eV. The lowest zero that is sharp, or has little loss, is the plasmon at 12.09 eV.", "Up to 8 eV, the mean ε₂ of the transitions between bands has local peaks of 25 at 1.6 eV and 5.7 at 4.8 eV. For light polarised along a, the ε₂ of the transitions between bands is already over 1 at 0.3 eV, the lowest energy that is looked at, so no onset is given. A clear window, in which it stays under 1 just above the plasmon, is looked for only where the plasmon lies under 5 eV.", "At 633 nm, depending on the polarisation, it reflects 62% along a, 65% along b and 58% along c, a contrast of 7 points.", "The absorption of a small sphere of it in water has no strong, clear peak between 0.5 and 5 eV, but rises to 75 μm² per μm³ by 5 eV. The sphere's plasmon needs ε₁ near −3.5 and a small ε₂.", "From 0.58 eV to 1.29 eV the crystal is hyperbolic: ε₁ is negative for one polarisation and positive for another, and in both larger in size than ε₂. The loss matters least at 0.96 eV, where ε is −42 + 17i along a, 33 + 13i along b and 20 + 10i along c. Its lower end is set by the positive ε₁, and just beyond it ε is 9.0 + 9.7i along b. Its upper end is set by the positive ε₁, and just beyond it ε is 22 + 22i along c."]}, "run_times": {"this_property": ["r²SCAN single point with independent-particle optics (8 atoms, 288 k-points, 144-point k-mesh for the optics, 128 bands, k·p interpolation between the k-points): 2.1 min on 4 vCPUs (AMD EPYC)."]}}